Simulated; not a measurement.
{"material": "amorphous Al₇₆Si₂₄ oxynitride with 37% N", "nominal_atomic_percent": {"Al": 32.11, "N": 21.37, "O": 36.39, "Si": 10.14}, "how_its_cells_were_made": "The learned potential PET-MAD-S 1.6 cooled 6 melts of about 99 atoms (starting temperature 3800 to 4400 K) at 85 to 96 K/ps, with its pressure corrected to DFT's, to 45% of their starting temperature, and then to 300 K in a few ps. VASP, in r²SCAN+rVV10 without spin, then relaxed each glass's atoms and volume at 0 K. Springs kept the hot anions from pairing. So fast a quench leaves more disorder than a real glass has, and the composition may really crystallise or unmix.", "cells": 6, "density": {"method": "The volume that VASP's r²SCAN+rVV10 gave after the learned potential's quench.", "known_error": "It was 4% from the measured density (root mean square) in 45 oxide glasses and dense films.", "g_per_cm3": 3.06}, "thermal_conductivity": {"method": "Calculated by the harmonic theory of Allen and Feldman, in r²SCAN+rVV10 without spin, by our plane-wave PAW DFT code. That relaxed each cell's atoms again at its volume, to 0.003 eV/Å, and found its force constants by perturbation theory, at 500 eV and Γ. They were interpolated to 4×4×4 wavevectors, with the long-ranged forces of the Born charges. A mode's diffusivity sums its couplings to the others by the heat flux, and we gave that sum's delta function a Gaussian's standard deviation of 1.5 to 1.7 meV, which is four spacings of the lower half of the modes. The modes have Bose–Einstein statistics, and the structure is frozen at every temperature. Anharmonicity, the long free paths of sound waves, any electrons' heat and a film's interfaces are left out.", "known_error": "It usually reads low, and it failed its check on films. For about 55 bulk oxide glasses at room temperature, it gave a median 0.8 of the measured value, and 0.65 to 1.1 for eight in ten. About a quarter of those were measured as diffusivities, which we multiplied by our own heat capacities. For 19 oxide and nitride films the median was 0.8 too, but that range was 0.5 to 1.6, and it predicted the changes between one laboratory's films no better than assuming none. In–Zn and In–Ga–Zn oxides read 0.45 to 0.75, and no oxide of Hf or Zr could be checked. Other temperatures are nearly unchecked, and the cold values can be much lower still, as Si₃N₄'s was at 100 K.", "numerical_tests": "In tests on three to fourteen oxide cells each, other k-points, a higher cutoff or HSE06 moved the value at 300 K by under 2%. Twice the atoms moved Al₂O₃'s by 2%, and SiO₂'s by −1 ± 8%. VASP's force constants, with our own sum, agreed within 3% in two cells.", "cautions": ["Some of these results are doubtful; see the notes after them."], "at_300_k_w_per_m_k": 1.44, "its_standard_error_over_the_cells": 0.03, "by_cell_at_300_k_w_per_m_k": {"1": 1.53, "2": 1.48, "3": 1.34, "4": 1.5, "5": 1.4, "6": 1.39}, "thermal_diffusivity_at_300_k_mm2_per_s": 0.62, "by_temperature_w_per_m_k": {"100 K": 0.542, "150 K": 0.868, "200 K": 1.12, "250 K": 1.3, "300 K": 1.44, "400 K": 1.62, "500 K": 1.72, "600 K": 1.78}, "notes_on_the_results": {"cautions": ["In cell 6, some interpolated modes away from Γ are imaginary, and are left out.", "In cells 1, 2, 4, 5 and 6, halving or doubling the Gaussian changes the value at 100 K by 11 to 19%."]}}, "minimum_thermal_conductivity": {"method": "Cahill and Pohl's formula, for comparison, with the speeds of sound from Voigt's averages of VASP's r²SCAN+rVV10 elastic constants. For those a learned potential proposed how the ions follow a strain.", "known_error": "For about 75 oxides and nitrides, the value at 300 K was a median 1.0 times the measured one, and 0.7 to 1.6 for eight in ten. Such cells' Young's moduli average about a fifth under the measured ones, so the speeds are probably a tenth low.", "longitudinal_and_transverse_speeds_km_per_s": [8.59, 4.87], "at_300_k_w_per_m_k": 1.5, "at_high_temperature_w_per_m_k": 2.1}, "thermodynamics": {"method": "Our harmonic sums over the same r²SCAN+rVV10 modes of our DFT code, at constant volume.", "known_error": "They weren't checked against measurements. They leave out anharmonicity, expansion, the glass transition and the configurational entropy.", "heat_capacity_j_per_g_k": {"100 K": 0.203, "150 K": 0.372, "200 K": 0.525, "250 K": 0.653, "300 K": 0.758, "400 K": 0.905, "500 K": 0.998, "600 K": 1.06}, "vibrational_entropy_at_300_k_j_per_k_and_mole_of_atoms": 12.2, "zero_point_energy_mev_per_atom": 96.6}, "vibrations": {"method": "Our sums over the same harmonic r²SCAN+rVV10 modes and Allen–Feldman diffusivities of our DFT code, with the cells pooled. A participation ratio is 1 where all atoms share a mode's energy equally.", "known_error": "They weren't checked against measurements. In four cells of various glasses, VASP's wavenumbers agreed within about 5 cm⁻¹ (root mean square). So small a cell describes the lowest band poorly, and overstates a localised mode's participation ratio.", "columns": ["per cent of the modes", "their mean diffusivity in mm²/s", "per cent of the conductivity at 300 K", "their mean participation ratio at Γ", "per cent of the infrared intensity at Γ, by the Born charges of every cell"], "by_wavenumber_per_cm": {"0 to 100": [1.5, 1.963, 7.7, 0.24, 0.2], "100 to 200": [9.4, 0.868, 20.4, 0.46, 1.5], "200 to 300": [13.9, 0.744, 23.9, 0.47, 3.3], "300 to 400": [14.3, 0.648, 19.3, 0.48, 5.7], "400 to 500": [12.2, 0.542, 12.0, 0.46, 9.2], "500 to 600": [11.2, 0.453, 7.7, 0.42, 13.0], "600 to 700": [10.6, 0.322, 4.3, 0.36, 17.4], "700 to 800": [9.1, 0.252, 2.3, 0.26, 19.1], "800 to 900": [7.6, 0.231, 1.3, 0.2, 13.5], "900 to 1000": [5.5, 0.231, 0.7, 0.14, 10.0], "1000 to 1100": [3.8, 0.201, 0.3, 0.08, 5.7], "1100 to 1200": [0.8, 0.076, 0.0, 0.02, 1.4]}}, "dielectric_response": {"method": "Perturbation theory in r²SCAN+rVV10 by our DFT code, on a shifted 2×2×2 mesh, with the ions' part from the harmonic modes at Γ. One soft mode can dominate that part in a cell, so these are medians over every cell.", "known_error": "These weren't themselves checked against measurements. In 356 oxide cells both constants were a median 2% above those of a method in VASP, whose static constant erred by about 25% against measured oxides. That one was 1.6 to 1.8 times too high for five of nine films with much La or Zr, and only 0.4 to 0.6 of the four highest measured constants, those of Nb₂O₅, SrTa₂O₆, LaLuO₃ and a bismuth borate.", "electronic_dielectric_constant": 3.27, "static_dielectric_constant": 8.4, "mean_born_charges_e": {"Al": 2.75, "N": -2.26, "O": -1.95, "Si": 3.1}}, "run_times": ["r²SCAN+rVV10 relaxation, perturbation theory with a field and Allen–Feldman sums in our DFT code, 6 runs (97 to 104 atoms): 201 to 542 s each on 16 vCPUs (AMD EPYC)."]}